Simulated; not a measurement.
{"what": "the O 1s, Ti 2p and N 1s XPS lines at a defect", "defect": "O in place of N", "place": "4.2 Å inside the electrode from interface 2", "stack": "monoclinic HfO₂(010) between TiN(001) electrodes", "series": ["XPS lines: O in place of N, in a stack of monoclinic HfO₂(010) between TiN(001) electrodes, by its depth"], "model": "The clean cell has 288 atoms and an area of 107 Å², with sides of 10.6 and 10.7 Å. It repeats the electrode and the oxide with no vacuum, so it's a shorted capacitor with two interfaces, whose outer planes of metal are 21.5 Å apart. The electrode is 5 atomic planes of rock-salt TiN(001). It's strained by +2.5% and −3.0% in the plane, to fit the oxide, which has r²SCAN's lattice. The oxide has its exact formula, with no further oxygen for the electrode. From interface 1 to 2, its planes of 8 cations have 12, 12, 16, 16, 16, 16, 13 and 11 O atoms before, between and after them. The electrode has drawn O outwards, so that the oxide's outer layers are rebuilt and have O vacancies of their own. The learned potential PET-MAD annealed its faces from 2200 K, with springs that kept the electrode whole and the layers from mixing. r²SCAN took the lowest of 3 such stacks, tried 14 local disturbances on it (none of the last round lowered it by over 0.06 eV), and relaxed its atoms and period. It is one model, and a real interface has many structures. ", "method": "XPS binding energies by ΔSCF in VASP 6.6.1, with plane waves to 420 eV and PAW potentials, in the meta-GGA r²SCAN, the meta-GGA LAK and the GGA PBEsol, each self-consistent. A binding energy is the total energy with one core electron taken from one atom, less the ground state's, with the atoms held. The valence electrons relax about the hole. The hole is spherical and has no spin, and the other core electrons are frozen, so there are no multiplets, spin–orbit splittings, satellites or widths. The structures were relaxed beforehand in our DFT code's r²SCAN. The runs have the one k-point (¼, ¼, 0), 0.2 eV of Gaussian smearing and no spin. The electron goes to the Fermi level, so the cell stays neutral. The hole's periodic images are removed by this study's own model of a Gaussian charge between grounded plates, with the oxide's calculated optical permittivity. The metal's electrons screen the hole, partly on its own atom, whose gain is counted in the bands within about 1 eV of the Fermi level. Holes are made only in the metal and within about 5.5 Å of it, since in so small a cell a further one and its images can pull the oxide's conduction band down to the Fermi level. The defect has the lowest form that a search found near its site, from starts that were built by rule or proposed by learned potentials. It's named as it was built, and its bonds show what it became. Only a few of the added and near atoms have a hole. Most near ones were picked for a bond to an added atom or for the largest change of their potential in our DFT code, so they aren't typical. The Fermi level sets its charge. Its own images are removed by that model too, with the static permittivity and a charge that is fitted to the far atoms' levels. The PAW files are Hf_sv_GW, N, O and Ti_sv. Where mixing didn't settle, a run went on by direct minimisation, and any error from FEXCP is that first try's.", "known_errors": "Against measurements, this study's HSE06 values (r²SCAN's at metals) were off on average by 0.32 eV (28.4%) in 55 shifts of atoms at interfaces or defects (with the right sign in 50 of the 51 of 0.3 eV or more), 0.33 eV (12.1%) in 16 shifts between layers (with the right sign in 16 of the 16 of 0.3 eV or more) and 0.42 eV (42% of a typical shift of 1 eV) in 38 lines counted from another element's or from a metal's Fermi level. Our marks are 25% with nine right signs in ten for each of the first two groups, and 0.5 eV for the third. By those, the first misses. Without GeO₂'s values, whose miss led us to change Ge's PAW file, the first group was 0.29 eV (26.6%) off, and the first misses. 49 more measured values have no calculated one. A measured peak's assignment to a bonding is itself often inferred, and some were measured on another shell, as Ga's and Ge's 3d. Of the shifts in the first two groups, O's 12 were 0.50 eV (32.1%) off. As a test of the frozen core, HSE06's shifts between gas molecules were set against all-electron ΔSCF in PySCF: O 1s was, on average over 15 shifts, 0.02 eV (1%) off; Ti 2p was, in one shift, 0.29 eV (7%) too large; N 1s was, on average over 5 shifts, 0.07 eV (2%) off. The oxide's binding energies include this model's interface dipole, and are probably too high: against 18 measurements, such stacks' barriers for electrons in our DFT code's HSE06 were 0.8 eV off on average (25%) with oxidised interfaces and 1.3 eV (42%) with stoichiometric ones, mostly too low. In r²SCAN, in two stacks on Ru, a 4 × 4 mesh of k-points lowered the metal's line by 0.12 to 0.13 eV, which can be most of a metal atom's shift, and six of the oxide's by up to 0.06 eV (6% of a shift of 1 eV). In four stacks, twice the area moved eight of the oxide's lines by −0.07 to +0.12 eV. It raised most those whose hole draws part of an electron into the oxide, as happens where the barrier is low. ", "notes": ["The electrode has drawn O outwards, so that the oxide's outer layers are rebuilt and have O vacancies of their own. "], "conventions": "A shift is positive where the binding energy is higher, and counts from a layer's mean line in the clean stack: O 1s from that of the monoclinic HfO₂(010) and Ti 2p and N 1s from that of the electrode. A mean line is that of the layer's regular inner atoms, with their mean initial state and the mean screening of up to three of them. In the oxide they are those 3 to 5.5 Å from the metal, which screens them more than it would a thick film, and so unevenly that this zero is uncertain by a few tenths of an eV. A shift's initial-state part is that of the core's Kohn–Sham level in the ground state, and its final-state part is the rest, which comes from how the hole is screened. Each binding energy is calculated as a difference from the same line in a gas, and put on an absolute scale by the measured O 1s at 539.9 eV in H₂O (as given in Huang, J. Chem. Theory Comput., 20, 7990, 2024), Ti 2p₃/₂ at 465.4 eV in TiCl₄ (as given in Kahk, Faraday Discuss., 236, 364, 2022) and N 1s at 405.56 eV in NH₃ (as given in Huang, J. Chem. Theory Comput., 20, 7990, 2024). A shift uses no measured value. Bader charges are our DFT code's, in r²SCAN, without the hole. Atoms keep their numbers in the clean stack. A depth counts from the plane that divides two layers, which an interface's own atoms can lie on either side of. Added atoms follow the last. A change is an atom's binding energy with the defect, less its own in the clean stack. Places in Å count from the defect's centre, with z across the layers.", "mean_lines_of_the_clean_stack": [{"line": "Ti 2p", "layer": "electrode", "inner_atoms": 12, "of_which_a_hole_counts_in_the_mean": 1, "shift_eV": "the zero", "Ti 2p₃/₂ binding energy from the Fermi level, eV": {"r²SCAN": 455.09, "LAK": 454.97, "PBEsol": 455.52}, "standard_deviation_of_their_initial_state_shifts_in_PBEsol_eV": 0.02}, {"line": "N 1s", "layer": "electrode", "inner_atoms": 12, "of_which_a_hole_counts_in_the_mean": 1, "shift_eV": "the zero", "N 1s binding energy from the Fermi level, eV": {"r²SCAN": 397.03, "LAK": 396.97, "PBEsol": 397.26}, "standard_deviation_of_their_initial_state_shifts_in_PBEsol_eV": 0.03}, {"line": "O 1s", "layer": "monoclinic HfO₂(010)", "inner_atoms": 25, "of_which_a_hole_counts_in_the_mean": 3, "shift_eV": "the zero", "O 1s binding energy from the Fermi level, eV": {"r²SCAN": 531.34, "LAK": 531.37, "PBEsol": 531.31}, "standard_deviation_of_their_initial_state_shifts_in_PBEsol_eV": 0.31, "part of the line that is screening by the other layers, in the continuum model, eV": -0.27}], "the_same_atoms_in_the_clean_stack": [{"atom": "Ti65", "place": "4.2 Å into the electrode from the electrode's outer plane at interface 2", "bonds_angstrom": {"N54": 2.091, "N33": 2.092, "N60": 2.102, "N53": 2.107, "N61": 2.135, "N81": 2.181}, "bader_charge": 1.82, "Ti 2p shift, eV": {"r²SCAN": -0.05, "LAK": -0.05, "PBEsol": -0.04}, "parts_of_PBEsol's_shift_eV": {"initial_state": -0.03, "final_state": -0.01}, "Ti 2p₃/₂ binding energy from the Fermi level, eV": {"r²SCAN": 455.05, "LAK": 454.92, "PBEsol": 455.49}}, {"atom": "N81", "place": "2.1 Å into the electrode from the electrode's outer plane at interface 1", "bonds_angstrom": {"Ti93": 2.086, "Ti87": 2.086, "Ti86": 2.101, "Ti94": 2.102, "Ti65": 2.181, "Ti113": 2.229}, "bader_charge": -1.82, "N 1s shift, eV": {"r²SCAN": 0.03, "LAK": 0.02, "PBEsol": 0.03}, "parts_of_PBEsol's_shift_eV": {"initial_state": 0.02, "final_state": 0.01}, "N 1s binding energy from the Fermi level, eV": {"r²SCAN": 397.06, "LAK": 396.99, "PBEsol": 397.29}}], "with_the_defect": [{"place": "4.2 Å into the electrode from the electrode's outer plane at interface 2", "new_bonds_angstrom": {"Ti45–O289": 2.18, "Ti64–O289": 2.21, "Ti65–O289": 2.18, "Ti71–O289": 2.18, "Ti72–O289": 2.21, "Ti93–O289": 2.18}, "atoms_with_a_hole": [{"atom": "O289", "which": "added", "place": "4.2 Å into the electrode from the electrode's outer plane at interface 2", "bonds_angstrom": {"Ti93": 2.176, "Ti65": 2.179, "Ti71": 2.181, "Ti45": 2.184, "Ti64": 2.214, "Ti72": 2.214}, "bader_charge": -1.46, "O 1s shift, eV": {"r²SCAN": 0.0, "LAK": -0.03, "PBEsol": 0.07}, "parts_of_PBEsol's_shift_eV": {"initial_state": 0.85, "final_state": -0.78}, "O 1s binding energy from the Fermi level, eV": {"r²SCAN": 531.34, "LAK": 531.34, "PBEsol": 531.39}}, {"atom": "Ti65", "which": "bonded to the added O", "place": "4.2 Å into the electrode from the electrode's outer plane at interface 2", "bonds_angstrom": {"N54": 2.018, "N33": 2.091, "N53": 2.098, "N61": 2.139, "N81": 2.174, "O289": 2.179}, "bader_charge": 1.81, "Ti 2p shift, eV": {"r²SCAN": -0.07, "LAK": -0.08, "PBEsol": -0.05}, "parts_of_PBEsol's_shift_eV": {"initial_state": 0.0, "final_state": -0.05}, "Ti 2p₃/₂ binding energy from the Fermi level, eV": {"r²SCAN": 455.02, "LAK": 454.88, "PBEsol": 455.47}, "change_eV": {"r²SCAN": -0.02, "LAK": -0.03, "PBEsol": -0.01}, "parts_of_PBEsol's_change_eV": {"initial_state": 0.03, "final_state": -0.04}}, {"atom": "N81", "which": "3.0 Å from the defect's centre", "place": "2.1 Å into the electrode from the electrode's outer plane at interface 1", "bonds_angstrom": {"Ti93": 2.082, "Ti87": 2.088, "Ti94": 2.091, "Ti86": 2.095, "Ti65": 2.174, "Ti113": 2.23}, "bader_charge": -1.83, "N 1s shift, eV": {"r²SCAN": 0.12, "LAK": 0.12, "PBEsol": 0.12}, "parts_of_PBEsol's_shift_eV": {"initial_state": 0.08, "final_state": 0.04}, "N 1s binding energy from the Fermi level, eV": {"r²SCAN": 397.16, "LAK": 397.09, "PBEsol": 397.38}, "change_eV": {"r²SCAN": 0.1, "LAK": 0.1, "PBEsol": 0.09}, "parts_of_PBEsol's_change_eV": {"initial_state": 0.06, "final_state": 0.03}}], "near_atoms_angstrom": {"O289": [0.0, 0.0, 0.0], "Ti93": [-0.01, 0.01, 2.18], "Ti65": [-2.13, 0.45, -0.03], "Ti71": [2.14, -0.44, -0.01], "Ti45": [0.01, 0.02, -2.18], "Ti64": [0.32, 2.19, 0.01], "Ti72": [-0.31, -2.19, 0.03], "N61": [-2.36, -1.68, 0.01], "N59": [2.36, 1.68, 0.01], "N89": [2.05, -0.42, 2.09], "N41": [2.05, -0.41, -2.11], "N33": [-2.05, 0.42, -2.12], "N42": [-0.31, -2.1, -2.09], "N80": [0.31, 2.09, 2.12], "N90": [-0.3, -2.09, 2.13], "N81": [-2.06, 0.42, 2.15], "N32": [0.31, 2.1, -2.12]}, "PBEsol's initial-state changes of the near atoms' lines, with no hole, eV": {"Ti93 2p": 0.02, "Ti65 2p": 0.03, "Ti71 2p": 0.02, "Ti45 2p": 0.01, "Ti64 2p": 0.01, "Ti72 2p": -0.01, "N61 1s": 0.01, "N59 1s": 0.01, "N89 1s": 0.05, "N41 1s": 0.04, "N33 1s": 0.04, "N42 1s": 0.05, "N80 1s": 0.05, "N90 1s": 0.04, "N81 1s": 0.06, "N32 1s": 0.05}}], "agreement_of_the_functionals_on_the_changes": {"margin": 0.1, "all methods": {"on_each_atom's_sign": {"agree": 0, "disagree": 0, "too_close_to_tell": 2}, "on_each_pair's_order": {"agree": 0, "disagree": 0, "too_close_to_tell": 1}}, "LAK against r²SCAN": {"on_each_atom's_sign": {"agree": 0, "disagree": 0, "too_close_to_tell": 2}, "on_each_pair's_order": {"agree": 1, "disagree": 0}, "mean_difference": -0.005, "mean_absolute_difference_as_percent_of_the_mean_size": null, "mean_absolute_difference_in_changes_between_atoms_as_percent_of_their_mean_size": 8.3}, "PBEsol against r²SCAN": {"on_each_atom's_sign": {"agree": 0, "disagree": 0, "too_close_to_tell": 2}, "on_each_pair's_order": {"agree": 0, "disagree": 0, "too_close_to_tell": 1}, "mean_difference": 0.0, "mean_absolute_difference_as_percent_of_the_mean_size": null, "mean_absolute_difference_in_changes_between_atoms_as_percent_of_their_mean_size": 16.7}}, "median minutes for one hole on 32 CPUs, with each functional starting from the last one's orbitals": {"PBEsol": 14.5, "r²SCAN": 10.3, "LAK": 17.0}, "run_times": ["single points of the ground state in VASP, in PBEsol, then r²SCAN, then LAK, 2 runs (288 atoms): 1,747 to 6,211 s each on 32 vCPUs (AMD EPYC).", "single points with a core hole in VASP, in PBEsol, then r²SCAN, then LAK, 10 runs (288 atoms): 1,728 to 18,322 s each on 32 vCPUs (AMD EPYC, Intel Xeon)."]}